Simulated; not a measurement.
{"formula": "TbPdSb2", "space_group": "P4/nmm", "property": "relaxed structure and formation energy", "method": {"name": "r²SCAN", "program": "our DFT code", "known_error": "On compounds of trivalent lanthanides with 4f in the core in our tests, it missed measured volumes by 1.5% and five formation enthalpies by 0.1 eV per atom on average. Its competing phases and elements may have used one too. Put on one zero, their energies agreed within 0.13 meV per atom in nine of ten, but about one magnetic run in fifty ended in another state."}, "notes": ["A learned potential took the relaxation's first steps, and DFT finished it. No distortion of lower symmetry was looked for, except any that an order of spins or orbitals brings, so the crystal may be unstable against one.", "The values with spin–orbit coupling rest on a further run, with no atom moved. All the others leave it out. The coupling's change in the states at the Fermi level is from a coarse mesh of k-points, which in our tests left it up to 0.06 per eV per atom off.", "The hull is built from a list of measured and predicted phases of these elements, in the same method. Most of those were relaxed by a learned potential and then loosely by DFT, which in a few left the potential's cell as it was.", "The states at the Fermi level are averaged over about 0.1 eV.", "A label such as Sb1 counts that element's sites, in the structure's order.", "Our list of phases has no other structure of this formula, so none was compared.", "Tb is calculated as trivalent, with its 4f electrons held in the core, so their moment and levels are left out. Its PAW file is pslibrary's, regenerated with an added f projector that was set by agreement with VASP.", "Holding 4f in the core leaves false steps in formation energy from one lanthanide to the next. The energy above the hull mostly cancels these steps. A frozen 4f shell overstates the lanthanides' contraction. In our r²SCAN tests against measured cells, insulators' volumes were typically 2% too large with Pr or Nd and 1 to 2% too small with Dy to Tm, against 0.5% too large with Y, La or Lu.", "Its values with spin–orbit coupling are our DFT code's without it, plus the changes that VASP finds in r²SCAN, since our DFT code can't add it with our PAW files that hold 4f electrons in the core."], "values": {"formation_energy_eV_per_atom": -0.891, "energy_above_hull_meV_per_atom": 65, "band_gap_eV": 0.0, "states_at_fermi_level_per_eV_per_atom": 0.55, "unenhanced_sommerfeld_coefficient_mJ_per_K2_per_mol_of_atoms": 1.29, "density_g_per_cm3": 8.99, "volume_Å3_per_atom": 23.5, "magnetic_order_without_4f_moments": "none", "formation_energy_with_spin_orbit_eV_per_atom": -0.886, "band_gap_with_spin_orbit_eV": 0.0, "states_at_fermi_level_with_spin_orbit_per_eV_per_atom": 0.56, "dimensions_of_bonding": 3, "is_polar": false, "nearest_neighbours_Å": {"Pd–Sb": 2.69, "Sb–Sb": 3.13, "Tb–Sb": 3.24}, "neighbours": {"Tb": "8 Sb (4 at 3.24 and 4 at 3.28 Å) and 4 Pd at 3.25 Å [distorted cuboctahedron; 1 more Sb at 3.92 Å]", "Pd": "4 Sb at 2.69 Å, 4 Pd at 3.13 Å and 4 Tb at 3.25 Å", "Sb1": "4 Sb at 3.13 Å and 4 Tb at 3.28 Å", "Sb2": "4 Pd at 2.69 Å and 4 Tb at 3.24 Å"}, "lowest_mixture_of_other_formulas": [{"formula": "PdSb2", "space_group": "Pa-3", "share_of_atoms": 0.375, "formation_energy_eV_per_atom": -0.344, "structure_is_from": "the Materials Project"}, {"formula": "TbPdSb", "space_group": "F-43m", "share_of_atoms": 0.375, "formation_energy_eV_per_atom": -1.267, "structure_is_by_analogy": true}, {"formula": "TbSb", "space_group": "Fm-3m", "share_of_atoms": 0.25, "formation_energy_eV_per_atom": -1.407, "structure_is_from": "the Materials Project"}], "energy_above_that_mixture_meV_per_atom": 65}, "structure": {"origin_choice": 2, "cell": {"a": 4.423, "c": 9.61}, "sites": [["Tb", "2c", 0.25, 0.25, 0.2481], ["Pd", "2a", 0.75, 0.25, 0], ["Sb", "2b", 0.75, 0.25, 0.5], ["Sb", "2c", 0.25, 0.25, 0.8401]], "relaxed_in": "r²SCAN", "before_relaxation": {"source": "a calculated one from the Materials Project", "space_group": "P4/nmm", "origin_choice": 2, "cell": {"a": 4.495, "c": 9.483}, "sites": [["Tb", "2c", 0.25, 0.25, 0.2452], ["Pd", "2a", 0.75, 0.25, 0], ["Sb", "2b", 0.75, 0.25, 0.5], ["Sb", "2c", 0.25, 0.25, 0.8386]]}}, "measured": ["The measured magnetic order is antiferromagnetic, at 1.4 K, by neutron diffraction, on a powder (Kolenda et al., Acta Physica Polonica B, 2001). The calculation holds the 4f electrons of Tb in the core, and so leaves out their moments.", "The measured ordered moment of its Tb atoms is 8.61 μB, the amplitude of a sine-wave modulated moment, at 1.4 K, by neutron diffraction, on a powder (Kolenda et al., Acta Physica Polonica B, 2001). The calculation holds the 4f electrons of Tb in the core, and so leaves out their moments.", "The measured Néel temperature is 11 K, by neutron diffraction, on a powder (Kolenda et al., Acta Physica Polonica B, 2001). The calculation holds the 4f electrons of Tb in the core, and so leaves out their moments.", "A real order can be non-collinear, or repeat over a longer distance than any of the few arrangements that are calculated.", "An ordered moment that is measured by neutrons includes the orbital part, and in an antiferromagnet is lowered by zero-point fluctuations of the spins, while a calculated one is the spin within a sphere."], "notes_on_the_results": {"notes": ["The formation energy is relative to hcp Tb (taken without spin, though weak 5d moments would lower it by about 20 meV per atom), fcc Pd (ferromagnetic in r²SCAN, unlike the real metal; the moments lower it by about 10 meV per atom) and rhombohedral Sb.", "The relaxed crystal is itself among the listed phases, one from the Materials Project, and the Materials Project or the COD lists a sample in its space group.", "No lower state came from starting with parallel or opposed spins."]}, "run_times": {"relaxation_and_ground_state": ["Our DFT code, r²SCAN single point, 10 runs: from 9 s (8 atoms, 196 k-points, light settings) to 31 s (16 atoms, 98 k-points, spin-polarised, light settings) on 4 vCPUs (AMD EPYC), summing to 2.3 min.", "Our DFT code, r²SCAN single point, 2 runs (16 atoms, spin-polarised, light settings): 15 s (100 k-points) and 15 s (96 k-points) on 16 vCPUs (AMD EPYC).", "Our DFT code, r²SCAN relaxation (8 atoms, 196 k-points, 6 steps): 19 s on 4 vCPUs (AMD EPYC).", "Our DFT code, r²SCAN single point with band energies (8 atoms, 256 k-points, bands at 126 k-points): 26 s on 4 vCPUs (AMD EPYC)."]}}